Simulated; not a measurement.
{"formula": "Ca2Al3Sn", "space_group": "R-3m", "property": "plasma frequency and Fermi velocity", "method": {"name": "r²SCAN", "program": "The DFT code and BoltzTraP2 26.3.1", "known_error": "In our tests on 28 metals, its plasma frequencies missed the measured ones by 13% in the median and were mostly too high, most of all in the magnets Fe and FeSn, at 1.7 and 2.6 times the measured."}, "notes": ["BoltzTraP2 interpolated the bands from 189 irreducible k-points. The sums over the Fermi surface are at 300 K, without spin–orbit coupling. The plasma frequency is Drude's, unscreened. All electrons are taken to have one mean free path λ, which isn't calculated. Correlations that make electrons heavier are left out."], "structure": {"cell": {"a": 5.584, "c": 15.037}, "sites": [["Ca", "6c", 0, 0, 0.3811], ["Al", "9d", 0.5, 0, 0.5], ["Sn", "3a", 0, 0, 0]], "relaxed_in": "r²SCAN", "starting_structure": "a calculated one from the Alexandria database"}, "values": {"plasma_frequency_eV": 5.0, "rms_fermi_velocity_1e5_m_per_s": 7.37, "resistivity_times_mean_free_path_1e-16_ohm_m2": 15.4, "lowest_plasma_frequency_eV": 4.99, "highest_plasma_frequency_eV": 5.04, "resistivity_times_mean_free_path_along_best_axis_1e-16_ohm_m2": 15.0, "resistivity_times_mean_free_path_along_worst_axis_1e-16_ohm_m2": 15.6}, "ground_state": {"method": "r²SCAN", "program": "dft", "energy_above_hull_meV_per_atom": 32, "magnetic_order": "none"}, "notes_on_the_results": {"notes": ["The plasma frequency is 4.99 eV in the ab plane and 5.04 along c, with a root mean square of 5.00. On their own k-mesh, these sums have 0.40 states per eV and atom at the Fermi level.", "The resistivity times λ is 15.6 × 10⁻¹⁶ Ω m² in the ab plane and 15.0 along c, with a harmonic mean of 15.4."]}, "run_times": {"this_property": ["r²SCAN single point with band energies, 2 runs (6 atoms, 7×7×7 k-mesh): 8 s (bands at 189 k-points) and 9 s (bands at 72 k-points) on 4 vCPUs (AMD EPYC).", "r²SCAN single point with band energies (6 atoms, 7×7×7 k-mesh, bands at 320 k-points): 5 s on 16 vCPUs (AMD EPYC).", "BoltzTraP2, band interpolation and Boltzmann transport, 2 runs (6 atoms, 4 bands): 9 s (72 irreducible k-points) and 10 s (189 irreducible k-points) on 4 vCPUs (AMD EPYC).", "Together these used 3.7 vCPU-minutes."]}}